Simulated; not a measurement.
{"material": "Au₄Al with Ni on 2 of 16 Au sites and In on 1 of 4 Al sites", "family": "alloyed compounds of solder joints and wire bonds", "design": {"compound": "Au4Al", "pad_additive": "Ni", "pad_percent": 10, "solder_additive": "In", "solder_percent": 20}, "formula": "Au14Ni2Al3In", "started_from": "a measured structure of the plain compound (Büchler and Range, Journal of the Less-Common Metals 161, 347, 1990; Crystallography Open Database 1523317)", "space_group_of_that_start": "P2_13", "method": "r²SCAN, at 0 K, with the cell and atoms relaxed and without spin–orbit coupling", "check_against_measurements": {"summary": "For plain compounds the change of volume passed its check against diffraction, where differences between two missed by 1.6 percentage points (root mean square, 106 crystals), or 2.1 for those of Fe and Co (19). So did an additive's effect on it in alloys without Fe or Co, missing by 0.8 in 10 series. The heat was compared with calorimetry on 52 crystals, and on 11 additions, whose effects it missed by 3.7 kJ for each mole of atoms, against a bar of 2.5, and the energy above rivals is unchecked.", "properties": {"change of volume": {"bar": "missed, with an error in an additive's effect of 1.01 percentage points in alloys with Fe or Co, the only ones that missed, against a bar of 1 and 1.7 for predicting no change", "least_change_taken_as_resolved": "2.2 percentage points"}, "heat of reaction": {"bar": "missed, with an error in a change of 11 kJ for each mole of atoms, against a bar of 8 and 27 for predicting no change", "least_change_taken_as_resolved": "11.1 kJ/mol of atoms"}}}, "warnings": "The compound is in the lowest of the ordered structures that were tried, which isn't always the one that is known, and it may form only when hot or under pressure. Most measured compounds of Cu, Ni, Fe and Co give out more heat than is calculated, so a positive heat needn't mean that one doesn't form. The rivals are the elements and a list of binary compounds, calculated in the same way, with no solid solutions or ternary compounds. Phonons aren't tested.", "volume_change_on_forming_from_the_solid_elements_percent": -2.79, "heat_of_formation_kJ_per_mole_of_atoms": -16.85, "energy_above_its_rivals_kJ_per_mole_of_atoms": 4.08, "rivals_lowest_mixture_by_shares_of_the_atoms": {"Au": 0.333, "Au10In3": 0.217, "Au4Al": 0.25, "NiAl": 0.2}, "largest_move_of_an_atom_on_relaxing_angstrom": 0.26, "largest_strain_of_the_cells_shape_percent": 2.5, "passes_the_test_of_stability": true, "test_of_stability": "On relaxing, no atom moves by over 0.6 Å and the cell's shape strains by at most 12%. The crystal also lies at most 5 kJ for each mole of atoms above its rivals, or, if the compound without additives already lies above its own rivals, at most 5 kJ more than that.", "volume_cubic_angstrom_per_atom": 16.554, "density_g_per_cm3": 15.401, "structure_before_relaxing": {"cell_angstrom": [[6.9426, 0.0, 0.0], [0.0, 6.9426, 0.0], [0.0, 0.0, 6.9426]], "symbols": ["Au", "Au", "Ni", "Ni", "Au", "Au", "Au", "Au", "Au", "Au", "Au", "Au", "Au", "Au", "Au", "Au", "Al", "In", "Al", "Al"], "fractional_positions": [[0.0673, 0.0673, 0.0673], [0.4327, 0.9327, 0.5673], [0.5673, 0.4327, 0.9327], [0.9327, 0.5673, 0.4327], [0.0375, 0.8672, 0.7007], [0.4625, 0.1328, 0.2007], [0.5375, 0.6328, 0.2993], [0.9625, 0.3672, 0.7993], [0.7007, 0.0375, 0.8672], [0.2007, 0.4625, 0.1328], [0.2993, 0.5375, 0.6328], [0.7993, 0.9625, 0.3672], [0.8672, 0.7007, 0.0375], [0.1328, 0.2007, 0.4625], [0.6328, 0.2993, 0.5375], [0.3672, 0.7993, 0.9625], [0.6903, 0.6903, 0.6903], [0.8097, 0.3097, 0.1903], [0.1903, 0.8097, 0.3097], [0.3097, 0.1903, 0.8097]]}, "structure_after_relaxing": {"cell_angstrom": [[6.8461, 0.1173, -0.0122], [0.1201, 7.0332, -0.0098], [-0.0125, -0.0098, 6.8783]], "symbols": ["Au", "Au", "Ni", "Ni", "Au", "Au", "Au", "Au", "Au", "Au", "Au", "Au", "Au", "Au", "Au", "Au", "Al", "In", "Al", "Al"], "fractional_positions": [[0.08663, 0.04475, 0.04853], [0.42266, 0.93892, 0.56895], [0.56516, 0.43564, 0.92008], [0.93498, 0.57387, 0.43807], [0.0242, 0.84825, 0.69649], [0.45524, 0.14132, 0.19965], [0.54441, 0.63173, 0.31244], [0.9582, 0.37742, 0.79384], [0.69909, 0.05337, 0.87062], [0.21149, 0.47623, 0.13385], [0.29153, 0.53542, 0.6323], [0.79884, 0.94972, 0.36812], [0.85043, 0.70307, 0.03999], [0.12171, 0.20859, 0.45865], [0.63368, 0.29972, 0.5504], [0.40049, 0.78121, 0.95619], [0.6855, 0.66827, 0.68398], [0.81693, 0.32446, 0.18556], [0.17036, 0.80068, 0.32319], [0.32851, 0.20734, 0.81911]]}, "additives_sites": "One ordered arrangement, the lowest that the learned potential PET-MAD found on relaxing candidates. It also gave the starting volume.", "run_times": ["search of arrangements with the learned potential PET-MAD (20 atoms): 70 s on 16 vCPUs (AMD EPYC).", "r²SCAN relaxation of the cell, 2 runs (20 atoms): 937 to 1,022 s each on 16 vCPUs (AMD EPYC).", "r²SCAN bands in the DFT code (20 atoms): 109 s on 16 vCPUs (AMD EPYC)."]}